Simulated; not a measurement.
{"material": "amorphous Al₈₂Zr₁₈ oxide", "family": "amorphous high-κ oxides", "design": {"base": "Al", "second": "Zr", "second_percent": 18, "third": null, "third_percent": 0, "fourth": null, "fourth_percent": 0, "nitrogen": 0}, "nominal_atomic_percent": {"Al": 31.66, "O": 61.39, "Zr": 6.95}, "method": "One cell of this glass, which learned potentials quenched from the melt and DFT then relaxed. One cell's values scatter about the glass's. Springs kept the hot anions from pairing. So fast a quench leaves more disorder than a real glass has, and the composition may really crystallise or unmix. VASP then calculated the cells in r²SCAN+rVV10 at one k-point, without spin. A cell counts as relaxed if no force is over 0.15 eV/Å. A learned potential proposes how the ions follow a strain or a field, and directions in which it slides are pinned. That can leave one cell's modulus a fifth too high. The moduli are Voigt's averages, an upper bound. Neighbours are counted within 1.32 times the cation's usual distance to its three nearest anions, and their means are over the cations. The mean bond length averages each kind of bond's median. The formation energy is from the elements' crystals and molecules, whose runs had their own cutoff and k-meshes, with no correction. The electrons' responses are plain r²SCAN's. The spectrum is of independent electrons on a finer mesh, with the empty bands raised by HSE06's shift. Tauc's line is fitted where α is 30,000 to 200,000 per cm, and no gap is given where it ends well below the cells' lowest transitions. The index is at 633 nm, from ε∞ in a finite field, with that spectrum's dispersion.", "check_against_measurements": {"summary": "Against measurements on dense films and bulk glasses of oxides and oxynitrides, this method's mean error, and its root-mean-square error in a change, were: density 1% low and 5% (45 cases); Young's modulus 18% low and 21% (29 cases); index 1% high and 3% (34 cases); dielectric constant κ 3% low and 37% (76 cases); Tauc gap 13% low and 23% (31 cases, and 1 with no value). Over amorphous materials of all sorts, they were 1% high and 2% for 50 bond lengths, and 1% high and 13% for 53 coordination numbers. No formation energy or thermal conductivity was compared.", "properties": {"density": {"bar": "met", "least_change_taken_as_resolved": "12%"}, "Young's modulus": {"bar": "missed, with an error in a change of 21% (23% among films), against a bar of 11% and 64% for predicting no change", "least_change_taken_as_resolved": "26%"}, "refractive index": {"bar": "missed, with an error in a change of 4.1% among films, against a bar of 3.5% and 19% for predicting no change", "least_change_taken_as_resolved": "7%"}, "dielectric constant κ": {"bar": "missed, with an error in a change of 37% (45% among films), against a bar of 15% and 90% for predicting no change", "least_change_taken_as_resolved": "57%"}, "Tauc gap": {"bar": "missed, with an error in a change of 23%, against a bar of 9% and 39% for predicting no change", "least_change_taken_as_resolved": "26%"}, "mean bond length": {"bar": "missed, with an error in a change of 2.7% among films, against a bar of 2% and 22% for predicting no change", "least_change_taken_as_resolved": "4%"}, "mean coordination number": {"bar": "missed, with an error in a change of 13% (15% among films), against a bar of 10% and 69% for predicting no change", "least_change_taken_as_resolved": "17%"}}}, "atoms_in_the_cell": {"Al": 32, "O": 62, "Zr": 7}, "density_g_per_cm3": 3.886, "youngs_modulus_gpa": 175.977, "mean_coordination": 5.077, "mean_bond_length_angstrom": 1.896, "formation_energy_ev_per_atom": -3.317, "bulk_modulus_gpa": 134.735, "shear_modulus_gpa": 68.617, "failures": [], "structure_from_the_learned_potential": {"cubic_cell_side_angstrom": 10.221, "positions_angstrom": {"Al": [[7.541, 8.356, 2.546], [5.381, 5.464, 5.624], [2.563, 6.959, 4.898], [0.132, 2.47, 6.305], [6.988, 0.183, 6.869], [2.316, 8.947, 7.362], [8.843, 4.231, 8.435], [9.904, 6.495, 4.337], [8.371, 3.892, 4.593], [3.087, 9.733, 2.212], [3.452, 2.407, 0.598], [2.649, 4.139, 5.618], [0.857, 9.363, 4.467], [3.858, 5.035, 2.993], [0.88, 3.922, 3.019], [5.515, 2.635, 5.543], [6.759, 5.373, 9.818], [8.54, 3.609, 1.222], [0.221, 0.876, 2.017], [7.233, 5.802, 2.461], [9.021, 7.08, 9.979], [0.271, 1.903, 9.508], [3.895, 5.041, 8.782], [1.647, 6.031, 0.832], [3.934, 9.455, 9.499], [5.85, 3.453, 2.18], [5.525, 0.611, 2.087], [9.765, 8.457, 7.181], [0.715, 9.134, 10.181], [2.512, 1.841, 4.01], [7.752, 7.88, 5.434], [4.648, 7.122, 1.136]], "O": [[3.836, 8.683, 0.893], [0.633, 1.72, 7.808], [5.672, 5.032, 2.929], [1.435, 9.784, 1.557], [5.066, 6.022, 9.964], [8.075, 9.03, 6.793], [8.34, 6.853, 3.449], [1.899, 2.339, 9.986], [9.08, 2.295, 5.051], [3.791, 1.075, 1.741], [0.59, 7.375, 0.451], [1.082, 7.58, 4.003], [6.407, 6.899, 5.879], [7.518, 9.105, 4.21], [2.021, 9.666, 9.074], [6.236, 1.173, 0.448], [9.84, 10.18, 3.475], [6.198, 7.279, 2.013], [2.634, 4.033, 7.48], [6.804, 4.085, 5.403], [7.914, 4.15, 2.871], [9.443, 8.689, 8.974], [2.448, 4.21, 3.766], [2.335, 5.618, 9.442], [9.646, 5.733, 8.884], [9.853, 4.033, 7.017], [7.349, 6.844, 8.943], [1.274, 2.187, 2.759], [4.06, 6.254, 4.391], [5.059, 2.227, 7.243], [4.083, 3.546, 1.854], [5.584, 9.363, 6.677], [4.704, 9.557, 3.208], [8.411, 8.292, 0.976], [4.156, 1.675, 4.664], [3.039, 8.373, 5.732], [8.994, 2.045, 2.123], [4.776, 5.745, 7.381], [9.872, 0.527, 0.224], [7.104, 4.167, 8.48], [6.242, 1.978, 3.035], [9.274, 3.163, 9.808], [2.335, 0.011, 3.938], [3.044, 0.341, 6.817], [3.196, 6.238, 1.798], [6.685, 3.666, 0.628], [4.383, 4.012, 5.377], [4.229, 3.434, 9.455], [7.163, 10.022, 2.041], [0.558, 9.541, 6.176], [5.906, 9.049, 9.443], [1.129, 7.569, 7.595], [3.802, 8.182, 8.263], [1.765, 5.687, 5.799], [7.456, 1.002, 8.351], [9.965, 4.723, 4.232], [6.701, 1.19, 5.442], [1.717, 2.555, 5.501], [9.308, 7.11, 5.877], [4.123, 1.024, 9.383], [8.122, 5.597, 0.824], [0.632, 4.785, 1.563]], "Zr": [[2.912, 1.939, 7.985], [5.727, 7.583, 7.863], [6.023, 2.374, 9.058], [7.614, 9.888, 10.115], [1.112, 5.615, 7.778], [7.986, 0.917, 3.757], [4.299, 9.919, 5.208]]}}, "structure_relaxed_by_dft": {"cubic_cell_side_angstrom": 10.214, "positions_angstrom": {"Al": [[7.528, 8.347, 2.544], [5.377, 5.46, 5.623], [2.565, 6.959, 4.889], [0.135, 2.453, 6.293], [6.988, 0.188, 6.871], [2.313, 8.948, 7.35], [8.829, 4.232, 8.407], [9.903, 6.488, 4.338], [8.373, 3.888, 4.594], [3.077, 9.721, 2.218], [3.442, 2.405, 0.603], [2.648, 4.129, 5.615], [0.861, 9.361, 4.462], [3.856, 5.025, 2.993], [0.878, 3.911, 3.014], [5.515, 2.637, 5.547], [6.754, 5.372, 9.822], [8.543, 3.613, 1.217], [0.219, 0.872, 2.012], [7.229, 5.792, 2.467], [9.013, 7.077, 9.974], [0.258, 1.902, 9.499], [3.888, 5.036, 8.774], [1.643, 6.023, 0.824], [3.925, 9.451, 9.491], [5.852, 3.445, 2.181], [5.51, 0.608, 2.083], [9.763, 8.461, 7.179], [0.711, 9.126, 10.172], [2.524, 1.845, 3.995], [7.746, 7.873, 5.428], [4.64, 7.116, 1.137]], "O": [[3.829, 8.676, 0.894], [0.628, 1.712, 7.802], [5.667, 5.025, 2.932], [1.428, 9.772, 1.554], [5.058, 6.017, 9.958], [8.082, 9.037, 6.774], [8.33, 6.846, 3.459], [1.886, 2.332, 9.981], [9.078, 2.287, 5.038], [3.777, 1.073, 1.747], [0.591, 7.371, 0.448], [1.082, 7.578, 3.999], [6.406, 6.89, 5.887], [7.498, 9.098, 4.204], [2.016, 9.665, 9.063], [6.227, 1.187, 0.455], [9.83, 10.167, 3.471], [6.194, 7.264, 2.004], [2.626, 4.021, 7.476], [6.808, 4.08, 5.405], [7.91, 4.138, 2.872], [9.435, 8.686, 8.968], [2.45, 4.192, 3.76], [2.332, 5.623, 9.43], [9.63, 5.734, 8.862], [9.842, 4.021, 6.994], [7.339, 6.855, 8.958], [1.273, 2.179, 2.753], [4.06, 6.249, 4.386], [5.06, 2.209, 7.237], [4.085, 3.539, 1.851], [5.589, 9.355, 6.68], [4.702, 9.542, 3.204], [8.414, 8.29, 0.984], [4.164, 1.674, 4.654], [3.04, 8.368, 5.725], [8.989, 2.043, 2.109], [4.763, 5.743, 7.377], [9.86, 0.524, 0.221], [7.091, 4.179, 8.474], [6.24, 1.97, 3.032], [9.259, 3.169, 9.789], [2.338, 0.015, 3.937], [3.049, 0.343, 6.81], [3.189, 6.226, 1.795], [6.681, 3.672, 0.628], [4.381, 4.01, 5.385], [4.22, 3.431, 9.45], [7.147, 10.009, 2.031], [0.569, 9.544, 6.173], [5.897, 9.052, 9.443], [1.13, 7.571, 7.59], [3.8, 8.183, 8.252], [1.768, 5.683, 5.785], [7.458, 1.009, 8.348], [9.966, 4.716, 4.226], [6.703, 1.191, 5.441], [1.718, 2.545, 5.492], [9.307, 7.108, 5.875], [4.114, 1.025, 9.386], [8.128, 5.591, 0.829], [0.635, 4.774, 1.557]], "Zr": [[2.893, 1.931, 7.99], [5.721, 7.573, 7.869], [6.02, 2.377, 9.049], [7.612, 9.888, 10.12], [1.11, 5.616, 7.764], [7.975, 0.912, 3.751], [4.308, 9.917, 5.21]]}}, "run_times": ["melt and quench on the learned potential PET-MAD-S 1.6 (with VASP's single points, to correct its pressure), 6 runs (101 atoms): 3,335 to 5,422 s each on 4 vCPUs (AMD EPYC, Intel Xeon).", "r²SCAN+rVV10 relaxation in VASP, 6 runs (101 atoms): 153 to 423 s each on 16 vCPUs (AMD EPYC, Intel Xeon).", "r²SCAN response to a field in VASP, 4 runs (101 atoms): 501 to 1,337 s each on 16 vCPUs (AMD EPYC, Intel Xeon).", "r²SCAN+rVV10 force constants in VASP, 4 runs (101 atoms): 334 to 976 s each on 16 vCPUs (AMD EPYC, Intel Xeon).", "r²SCAN+rVV10 elastic constants in VASP, 5 runs (101 atoms): 759 to 1,149 s each on 16 vCPUs (AMD EPYC, Intel Xeon).", "HSE06 levels in VASP, 4 runs (101 atoms): 106 to 178 s each on 16 vCPUs (AMD EPYC, Intel Xeon).", "r²SCAN optical spectrum in VASP, 4 runs (101 atoms): 325 to 666 s each on 16 vCPUs (AMD EPYC, Intel Xeon).", "r²SCAN+rVV10 elastic constants in VASP, with no result: 842 s on 16 vCPUs (AMD EPYC)."]}